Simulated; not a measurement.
{"formula": "Na3AlF7", "space_group": "P-1", "property": "refractive index and optical absorption", "method": {"name": "r²SCAN by independent particles, moved to HSE06's gap, without excitons, local fields, phonons or spin–orbit coupling", "program": "dft", "known_error": "We have no test on magnets, and in our tests on 54 other crystals with direct gaps over 1.2 eV, it missed the refractive index measured below the gap by 3% on average."}, "notes": ["In a magnet one shift for all transitions is crude, and those within an ion's own shell, which colour many such crystals, are missing.", "The onsets share the error of HSE06's gap. We have no test on such magnets, and in our tests on 44 magnetic insulators of 3d metals HSE06 missed the measured gap by 0.7 eV on average.", "Coordinates of k are in the reciprocal axes of the conventional cell.", "The remaining notes are on the crystal's structure and ground state.", "Where the moments lie on non-metals, the gap in r²SCAN can be far narrower than a hybrid functional's.", "r²SCAN can choose the wrong magnetic order, or give one to a crystal that really has none."], "caution": "The crystal's structure or ground state is in some doubt; see the notes after the results.", "values": {"refractive_index_at_long_wavelengths": 1.49, "electronic_permittivity": 2.25, "refractive_index_at_589_nm": 1.55, "refractive_index_at_589_nm_by_polarisation": {"at 28° from b": 1.35, "at 31° from a": 1.35, "at 32° from c": 1.96}, "birefringence_at_long_wavelengths": 0.435, "birefringence_at_589_nm": 0.613, "abbe_number": 7.7, "onset_of_direct_absorption_at_1_per_μm_eV": 3.46, "onset_above_band_gap_eV": 0.08, "onset_of_direct_absorption_at_10_per_μm_eV": 3.46, "direct_absorption_at_589_nm_per_μm": 0, "efficiency_of_an_ideal_solar_cell_0.5_μm_thick_by_direct_absorption_percent": 1.4}, "structure": {"cell": {"a": 5.323, "b": 5.478, "c": 5.567, "alpha": 90.11, "beta": 115.91, "gamma": 114.7}, "sites": [["Na", "1a", 0, 0, 0], ["Na", "2i", 0.4712, 0.685, 0.2551], ["Al", "1g", 0, 0.5, 0.5], ["F", "1d", 0.5, 0, 0], ["F", "2i", 0.1326, 0.3185, 0.3545], ["F", "2i", 0.1428, 0.3801, 0.8141], ["F", "2i", 0.3883, 0.7957, 0.6231]], "relaxed_in": "r²SCAN", "starting_structure": "a calculated one from the Alexandria database"}, "ground_state": {"method": "r²SCAN", "program": "dft", "energy_above_hull_meV_per_atom": 57, "magnetic_order": "ferromagnetic", "kind_of_order_is_decided_in_this_method": false}, "notes_on_the_results": {"notes": ["Every transition is moved up by 1.41 eV, which makes the least direct gap 3.46 eV, as in HSE06. The band gap in HSE06 is 3.38 eV, and without phonons nothing is absorbed between the two.", "The transition across r²SCAN's least direct gap, at a point near k = (0.31, 0.18, −0.68), is weak: its Kane energy 2|p|²/m is 0.37 eV, as a mean over polarisations. No transition at that point up to 3.0 eV higher has a mean Kane energy of 1 eV. But absorption is strong just above that gap, so the transition across the least direct gap doesn't describe the edge.", "Some polarisation reaches 1 per μm at 3.46 eV, and at 3.59 eV all of them do, a spread of 0.13 eV. The first polarisation lies at 31° from c and the last at 52° from a, 89° apart.", "Up to 10 eV, the mean ε₂, smoothed by 0.1 eV, has a peak of 5.8 at 3.6 eV.", "The mean indices, the absorption, its onsets and the efficiency are from n and k averaged over the three principal polarisations, whose permittivities are the eigenvalues of the complex tensor. The electronic permittivity is the mean of those eigenvalues in the static limit, and so needn't be the mean index squared.", "The remaining notes are on the crystal's structure and ground state.", "The crystal's relaxation moved far from the starting structure.", "The crystal's relaxation began in space group P1 with 11 atoms in the primitive cell, and ended within 0.03 Å of the higher symmetry of space group P-1.", "The magnetic order is undecided, since the lowest states are too close to rank with confidence.", "The gap depends on the order: in r²SCAN and on the same k-points, another state, with opposed spins and no net moment, has a gap that is 0.05 eV wider."]}, "run_times": {"this_property": ["HSE06 single point with band energies (11 atoms, 4×4×4 k-mesh, bands at 6 k-points, spin-polarised): 48 s on 16 vCPUs (Intel Xeon).", "r²SCAN single point with independent-particle optics (11 atoms, 392 k-points, 71 bands, k·p interpolation between the k-points, spin-polarised): 93 s on 16 vCPUs (Intel Xeon).", "r²SCAN single point with independent-particle optics (11 atoms, 392 k-points, 1 k-point for the optics, 16 empty bands, spin-polarised): 50 s on 16 vCPUs (Intel Xeon).", "Together these used 51 vCPU-minutes."]}}